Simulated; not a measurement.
{"formula": "TiBr2F", "space_group": "Immm", "property": "altermagnetism and spin splitting", "method": {"name": "r²SCAN+U+rVV10 (U = 1.4 eV on Ti)", "program": "dft", "known_error": "Its classing of a given order agreed with a second analysis for all 137 antiferromagnets in our tests, so it is as sure as the calculated order and structure."}, "notes": ["In the calculated order, spins are opposed in all of the Ti–Ti pairs at 3.70 Å and in none at 3.90 Å. The real crystal's pattern can be another.", "The remaining notes are on the crystal's structure and ground state.", "In our tests on five chlorides and bromides, the gap in r²SCAN with a U was up to 1.5 eV too narrow. We have tested no fluoride, whose gap may be several eV too narrow.", "r²SCAN+U+rVV10 can choose the wrong magnetic order, or give one to a crystal that really has none.", "A U can give moments to a compound with one d electron that really has none, as it does the metal SrVO₃, and VO₂, whose ions really pair."], "caution": "The crystal's structure or ground state is in some doubt; see the notes after the results.", "values": {"is_altermagnet": false, "largest_spin_moment_within_a_sphere_μB": 0.67}, "structure": {"cell": {"a": 3.702, "b": 3.902, "c": 12.842}, "sites": [["Ti", "2a", 0, 0, 0], ["Br", "4j", 0.5, 0, 0.1413], ["F", "2d", 0.5, 0, 0.5]], "relaxed_in": "r²SCAN+U+rVV10 (U = 1.4 eV on Ti)", "starting_structure": "a calculated one, made by putting other elements into a structure from the Materials Project or the Crystallography Open Database and relaxing it with the learned potential PET-OMat"}, "ground_state": {"method": "r²SCAN+U+rVV10", "program": "dft", "energy_above_hull_meV_per_atom": 0, "magnetic_order": "antiferromagnetic"}, "notes_on_the_results": {"notes": ["It isn't an altermagnet, since a translation takes one spin's atoms to the other's, which makes the two spins' bands the same at every k-point. None of the orders that were searched is one.", "The remaining notes are on the crystal's structure and ground state.", "Learned potentials relaxed some other structures of this formula and put them higher, and DFT didn't calculate them, so one may still be lower."]}}